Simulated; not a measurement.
{"formula": "Hg3BeTe4", "space_group": "I-42m", "property": "shifts of the vibrations at Γ with pressure", "method": {"name": "harmonic modes at Γ, from force constants by displacements in r²SCAN+rVV10, in cells with 2% less and more volume, with the shape and atoms relaxed", "program": "The DFT code, with our own scripts for the modes and their slopes", "known_error": "In our tests on 14 insulators without moments, half of 62 measured slopes, all under 10 cm⁻¹ per GPa, were met within 0.4, and nine in ten within 1.1."}, "notes": ["A Grüneisen parameter is −d ln ν/d ln V, and a slope is that times the frequency over the bulk modulus, both at zero pressure and 0 K.", "Under 50 cm⁻¹ neither a Grüneisen parameter nor a slope counts as a value, since a small error in the forces can change them much.", "In our tests, two codes' Grüneisen parameters differed by up to 0.15 for lines above 170 cm⁻¹, and mostly by up to 0.4 for those from 90 to 150, and none under 90 was compared. For a line near 90 cm⁻¹ that pressure softens fast, they were −5.9 and −4.4.", "Polar modes are taken at their transverse frequencies.", "The values leave out spin–orbit coupling.", "The remaining notes are on the crystal's structure and ground state.", "The ground state's two gaps alone don't show whether spin–orbit coupling has inverted the bands.", "With spin–orbit coupling a gap in r²SCAN+rVV10 is usually too narrow, unless the bands are inverted, so it needn't be nearer the real one than the gap without."], "caution": "The crystal's structure or ground state is in some doubt; see the notes after the results.", "values": {"highest_mode_slope_cm-1_per_GPa": 16.5, "highest_mode_gruneisen_parameter": 1.85, "least_gruneisen_parameter_of_modes_from_50_cm-1": 1.4, "modes": [{"frequency_cm-1": 20, "symmetry": "E", "allowed_in": "Raman and infrared", "gruneisen_parameter": null, "slope_cm-1_per_GPa": null, "kinetic_energy_and_motion": "Hg 75%, Te 24%"}, {"frequency_cm-1": 29, "symmetry": "B1", "allowed_in": "Raman", "gruneisen_parameter": null, "slope_cm-1_per_GPa": null, "kinetic_energy_and_motion": "Hg 81%, Te 19%"}, {"frequency_cm-1": 40, "symmetry": "B2", "allowed_in": "Raman and infrared", "gruneisen_parameter": null, "slope_cm-1_per_GPa": null, "kinetic_energy_and_motion": "Hg 73%, Te 25%"}, {"frequency_cm-1": 44, "symmetry": "E", "allowed_in": "Raman and infrared", "gruneisen_parameter": null, "slope_cm-1_per_GPa": null, "kinetic_energy_and_motion": "Hg 71%, Te 27%"}, {"frequency_cm-1": 100, "symmetry": "E", "allowed_in": "Raman and infrared", "gruneisen_parameter": 1.9, "slope_cm-1_per_GPa": 4.1, "kinetic_energy_and_motion": "Hg 57%, Te 42%; stretches Hg–Te"}, {"frequency_cm-1": 108, "symmetry": "B2", "allowed_in": "Raman and infrared", "gruneisen_parameter": 2.0, "slope_cm-1_per_GPa": 4.5, "kinetic_energy_and_motion": "Hg 58%, Te 41%; stretches Hg–Te"}, {"frequency_cm-1": 125, "symmetry": "A1", "allowed_in": "Raman", "gruneisen_parameter": 1.5, "slope_cm-1_per_GPa": 4.0, "kinetic_energy_and_motion": "Te 100%; bends BeTe₄ groups"}, {"frequency_cm-1": 126, "symmetry": "A2", "allowed_in": "neither Raman nor infrared", "gruneisen_parameter": 1.5, "slope_cm-1_per_GPa": 4.0, "kinetic_energy_and_motion": "Te 100%; turns BeTe₄ groups"}, {"frequency_cm-1": 129, "symmetry": "B2", "allowed_in": "Raman and infrared", "gruneisen_parameter": 1.4, "slope_cm-1_per_GPa": 3.7, "kinetic_energy_and_motion": "Te 85%; bends BeTe₄ groups"}, {"frequency_cm-1": 133, "symmetry": "E", "allowed_in": "Raman and infrared", "gruneisen_parameter": 1.9, "slope_cm-1_per_GPa": 5.2, "kinetic_energy_and_motion": "Te 77%, Hg 23%; turns BeTe₄ groups"}, {"frequency_cm-1": 135, "symmetry": "E", "allowed_in": "Raman and infrared", "gruneisen_parameter": 1.6, "slope_cm-1_per_GPa": 4.5, "kinetic_energy_and_motion": "Te 80%, Hg 19%; bends BeTe₄ groups"}, {"frequency_cm-1": 139, "symmetry": "A1", "allowed_in": "Raman", "gruneisen_parameter": 1.5, "slope_cm-1_per_GPa": 4.5, "kinetic_energy_and_motion": "Te 100%; stretches Be–Te symmetrically"}, {"frequency_cm-1": 156, "symmetry": "B1", "allowed_in": "Raman", "gruneisen_parameter": 1.6, "slope_cm-1_per_GPa": 5.4, "kinetic_energy_and_motion": "Te 81%, Hg 19%; bends BeTe₄ groups"}, {"frequency_cm-1": 408, "symmetry": "E", "allowed_in": "Raman and infrared", "gruneisen_parameter": 1.91, "slope_cm-1_per_GPa": 16.4, "kinetic_energy_and_motion": "Be 96%; stretches Be–Te antisymmetrically"}, {"frequency_cm-1": 422, "symmetry": "B2", "allowed_in": "Raman and infrared", "gruneisen_parameter": 1.85, "slope_cm-1_per_GPa": 16.5, "kinetic_energy_and_motion": "Be 96%; stretches Be–Te antisymmetrically"}], "bulk_modulus_GPa": 47, "percent_change_of_axes_for_1_percent_of_volume": {"a": 0.33, "c": 0.34}}, "structure": {"cell": {"a": 6.3, "c": 12.514}, "sites": [["Hg", "2a", 0, 0, 0], ["Hg", "4d", 0, 0.5, 0.25], ["Be", "2b", 0, 0, 0.5], ["Te", "8i", 0.2239, 0.2239, 0.3861]], "relaxed_in": "r²SCAN+rVV10", "starting_structure": "a calculated one from the Alexandria database"}, "ground_state": {"method": "r²SCAN+rVV10", "program": "dft", "energy_above_hull_meV_per_atom": 14, "magnetic_order": "none"}, "notes_on_the_results": {"notes": ["A separate calculation of its harmonic spectrum, by frozen waves, found no imaginary mode at its own wavevectors.", "The remaining notes are on the crystal's structure and ground state.", "In r²SCAN+rVV10, a gap as narrow as this crystal's is often half the real one, or less."]}, "run_times": {"this_property": ["r²SCAN+rVV10 relaxation in a fixed cell, 5 runs (8 atoms, 147 k-points): from 7 s to 12 s (both of those: 3 steps) on 16 vCPUs (AMD EPYC), summing to 46 s.", "r²SCAN+rVV10 finite-difference Γ-point phonons with their ground state, 4 runs (8 atoms): from 74 s (147 k-points) to 4.5 min (600 k-points) on 16 vCPUs (AMD EPYC), summing to 14 min.", "Together these used 3.8 vCPU-hours."]}}